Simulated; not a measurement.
{"formula": "Sc2FeIr9", "space_group": "P4/mmm", "property": "magnetic ground state among collinear orders", "method": {"name": "r²SCAN", "program": "dft", "known_error": "On metals of V to Ni other than oxides and halides in our tests, it told rightly whether a magnet has a net moment or is an antiferromagnet in 82 of 96, made strong magnets' net moments 14% too large on average, and gave moments to 13 of 22 that have no magnetic order. Its competing phases and elements may have used any of our builds. Put on one zero, their energies agreed within 0.13 meV per atom in nine of ten, but about one magnetic run in fifty ended in another state."}, "notes": ["The moments are spins alone, and a site's is that within a sphere whose radius is about 0.4 of its atom's shortest bond.", "A label such as Ir4 counts that element's sites, in the structure's order.", "The values with spin–orbit coupling rest on a further run, with no atom moved and the spins started along c. All the others leave it out.", "r²SCAN puts the magnetic metals Cr, Fe and Co too low in energy beside many of their compounds, so one that has been made can seem unstable, most of all where that element is among its competing phases.", "Plain r²SCAN's moments in the antiferromagnetic metals that we tested were about right where the measured ones are large, but 1 to 2 μB too high where those are about 2 μB or less. Plain r²SCAN also gives moments, small or large, to many metals that have no magnetic order."], "caution": "Some of these results are doubtful; see the notes after them.", "values": {"magnetic_order": "antiferromagnetic", "kind_of_order_is_decided_in_this_method": true, "net_moment_μB_per_formula_unit": 0.0, "site_moments_μB": {"Fe": [3.22, -3.22], "Ir4": [0.07, -0.07, 0.0]}, "with_spin_orbit": {"sizes_of_spin_moments_μB": {"Fe": 3.2}}, "without_it_on_the_same_k_points": {"sizes_of_spin_moments_μB": {"Fe": 3.22}}, "list_of_orders": [{"order": "the ground state's order (spins opposed in half of the Fe–Fe pairs at 3.88 Å and all at 11.67 Å)", "energy_meV_per_magnetic_atom": -35}, {"order": "spins opposed in half of the Fe–Fe pairs at 3.88 Å and none at 11.67 Å", "energy_meV_per_magnetic_atom": -29}, {"order": "parallel spins", "energy_meV_per_magnetic_atom": 0}, {"order": "spins opposed in none of the Fe–Fe pairs at 3.88 Å and all at 11.67 Å", "energy_meV_per_magnetic_atom": 13.0}, {"order": "spins opposed in all of the Fe–Fe pairs at 3.88 Å and none at 11.67 Å", "energy_meV_per_magnetic_atom": 154}]}, "structure": {"cell": {"a": 3.876, "c": 11.685}, "sites": [["Sc", "2g", 0, 0, 0.3314], ["Fe", "1a", 0, 0, 0], ["Ir", "1c", 0.5, 0.5, 0], ["Ir", "2e", 0, 0.5, 0.5], ["Ir", "2h", 0.5, 0.5, 0.3309], ["Ir", "4i", 0, 0.5, 0.1577]], "relaxed_in": "r²SCAN", "starting_structure": "a calculated one from the Alexandria database"}, "ground_state": {"method": "r²SCAN", "program": "dft", "energy_above_hull_meV_per_atom": 27}, "notes_on_the_results": {"notes": ["By their coarse meshes of k-points, the list's energies can be several meV off.", "Spins are opposed in half of the Fe–Fe pairs at 3.88 Å and in all at 5.48 Å. The spins form alternating (101) layers, 3.7 Å apart.", "This is the lowest state found from seven collinear starts. The list's distances and energies, per Fe, are from rougher runs with fewer k-points, on the structure relaxed from parallel spins. With the two compared states relaxed and with the full k-points, this state lies 41 meV per Fe below parallel spins. The list leaves out further states, from +156 up."]}}